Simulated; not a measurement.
{"formula": "MnTi2GeO6", "space_group": "R3", "property": "phonon spectrum", "method": {"name": "harmonic phonons by finite displacements in r²SCAN+U", "program": "The DFT code for the forces and phonopy 4.13 for the dynamical matrices, with our own scripts for the force constants, their interpolation and the sums", "known_error": "In our tests of r²SCAN on magnetic insulators, mostly with a U, the highest optical frequency at Γ, without any longitudinal shift, was typically 1% from the measured one and at worst 35% (17 crystals), and the entropy, which lacks the spins' part, up to 22% too low (4). Those tests had phonopy's usual interpolation, and not this one, which hasn't been tested against measurement. It's least sure for the softest sound waves, which it can make too stiff or too soft, and so for the displacements, above all in layers, chains or molecules."}, "notes": ["The force constants are from frozen waves at 8 distinct wavevectors, on a superlattice that is at least 10 Å across.", "Its magnetic state has less symmetry than its space group, as has any distortion that comes with it, which can split modes, and where it makes two kinds of one named point, the softer is listed.", "The LO–TO splitting is from Born charges and ε∞ found by perturbation theory with PBEsol+U, on the crystal as relaxed in PBEsol+U, with a U of 3.9 eV on Mn, so the longitudinal modes and the highest frequency are less sure than the rest.", "The optical frequencies at Γ are without the shift of the longitudinal modes.", "The sums over the modes are given whether or not the crystal survives to each temperature, and leave out anharmonicity, thermal expansion and the spins' part.", "An instability between the calculated wavevectors could be missed, as could a weak one to a uniform strain.", "The Debye temperature is that of a Debye spectrum with the same mean frequency, and can lie far from the usual one, which rests on the sound waves.", "Wavevectors q are in the reciprocal axes of the conventional cell.", "The remaining notes are on the crystal's structure and ground state.", "In our tests on oxides, the gap in r²SCAN with a U missed measured ones by 0.5 eV on average, and was about as often too wide as too narrow.", "r²SCAN+U can choose the wrong magnetic order, or give one to a crystal that really has none."], "values": {"has_imaginary_modes": false, "highest_frequency_cm-1": 712, "optical_frequencies_at_gamma_cm-1": [145, 156, 156, 172, 184, 184, 212, 222, 222, 284, 284, 316, 332, 332, 359, 381, 381, 426, 426, 442, 464, 464, 500, 577, 577, 619, 673], "highest_longitudinal_frequency_at_gamma_cm-1": 709, "frequencies_at_zone_boundary_cm-1": {"q = (0, 0, 3/2)": [47, 47, 93, 121, 121, 180, 182, 203, 203, 211, 215, 215, 281, 281, 322, 324, 325, 363, 382, 382, 432, 432, 448, 461, 461, 582, 583, 616, 622, 712], "q = (1/2, 0, 1/2)": [69, 100, 108, 111, 134, 143, 157, 179, 197, 216, 243, 251, 265, 287, 297, 310, 336, 370, 385, 394, 417, 441, 447, 465, 499, 528, 602, 628, 683, 699], "q = (0, 1/2, 1)": [90, 97, 110, 121, 133, 146, 158, 172, 187, 208, 221, 246, 255, 292, 307, 315, 347, 373, 383, 389, 407, 430, 455, 476, 500, 538, 591, 615, 674, 691]}, "dispersion_cm-1": {"(ζ, 0, 0)": {"ζ = 0": [0, 0, 0, 145, 156, 158, 172, 184, 206, 212, 222, 226, 284, 316, 325, 332, 359, 362, 381, 421, 426, 442, 459, 464, 500, 526, 577, 619, 673, 687], "ζ = 3/4*": [55, 70, 107, 139, 147, 156, 160, 182, 200, 211, 225, 236, 261, 296, 317, 327, 349, 365, 381, 402, 422, 434, 446, 464, 475, 544, 587, 626, 657, 696], "ζ = 3/2": [90, 97, 110, 121, 133, 146, 158, 172, 187, 208, 221, 246, 255, 292, 307, 315, 347, 373, 383, 389, 407, 430, 455, 476, 500, 538, 591, 615, 674, 691]}, "(ζ, ζ, 0)": {"ζ = 0": [0, 0, 0, 145, 156, 158, 172, 184, 206, 212, 222, 226, 284, 316, 325, 332, 359, 362, 381, 421, 426, 442, 459, 464, 500, 526, 577, 619, 673, 687], "ζ = 1/3*": [82, 110, 116, 125, 136, 148, 157, 175, 181, 205, 250, 266, 281, 288, 305, 324, 334, 356, 364, 393, 407, 439, 444, 466, 506, 524, 589, 648, 669, 693], "ζ = 1/2": [90, 97, 110, 121, 133, 146, 158, 172, 187, 208, 221, 246, 255, 292, 307, 315, 347, 373, 383, 389, 407, 430, 455, 476, 500, 538, 591, 615, 674, 691]}, "(0, 0, ζ)": {"ζ = 0": [0, 0, 0, 149, 156, 156, 184, 184, 195, 222, 222, 244, 284, 284, 332, 332, 337, 362, 381, 381, 426, 426, 443, 464, 464, 577, 577, 606, 620, 709], "ζ = 3/4*": [33, 36, 67, 134, 138, 165, 189, 198, 201, 213, 223, 224, 280, 285, 320, 335, 337, 359, 374, 390, 420, 435, 446, 463, 463, 573, 587, 610, 621, 710], "ζ = 3/2": [47, 47, 93, 121, 121, 180, 182, 203, 203, 211, 215, 215, 281, 281, 322, 324, 325, 363, 382, 382, 432, 432, 448, 461, 461, 582, 583, 616, 622, 712]}}, "density_of_states": {"bin_width_cm-1": 40, "percent_of_modes": [0, 4, 6, 11, 8, 8, 6, 8, 6, 9, 7, 8, 3, 3, 3, 3, 3, 4]}, "mean_frequency_cm-1": 332, "mean_frequency_by_element_cm-1": {"Mn": 153, "Ti": 305, "Ge": 171, "O": 397}, "debye_temperature_of_the_mean_frequency_K": 636, "widest_gap_cm-1": 13, "branch_groups": [{"branches": 25, "range_cm-1": [0, 509], "kinetic_energy_percent": {"O": 55, "Ti": 21, "Ge": 12, "Mn": 12}}, {"branches": 5, "range_cm-1": [522, 712], "kinetic_energy_percent": {"O": 83, "Ti": 16}}], "zero_point_energy_meV_per_atom": 61.7, "vibrational_free_energy_meV_per_atom": {"50 K": 61, "100 K": 60, "200 K": 50, "298 K": 33, "600 K": -57, "1000 K": -232}, "vibrational_entropy_J_per_K_mol_atoms": {"50 K": 1.3, "100 K": 5.0, "200 K": 13.3, "298 K": 20.4, "600 K": 35.7, "1000 K": 47.9}, "isochoric_heat_capacity_J_per_K_mol_atoms": {"50 K": 2.9, "100 K": 8.2, "200 K": 15.9, "298 K": 19.7, "600 K": 23.4, "1000 K": 24.4}, "isochoric_specific_heat_at_298_K_J_per_g_K": 0.618, "mean_on_site_force_constant_N_per_m": {"Mn": 95, "Ti": 339, "Ge": 155, "O": 173}, "rms_displacement_along_one_axis_at_298_K_Å": {"Mn": 0.102, "Ti": 0.081, "Ge": 0.084, "O": 0.095}, "rms_displacement_along_one_axis_at_0_K_Å": {"Mn": 0.049, "Ti": 0.042, "Ge": 0.041, "O": 0.059}, "rms_displacement_by_axis_at_298_K_Å": {"Mn": {"c": 0.102, "perpendicular to c": 0.102}, "Ti": {"c": 0.093, "perpendicular to c": 0.073}, "Ge": {"c": 0.083, "perpendicular to c": 0.084}, "O": {"c": 0.108, "perpendicular to c": 0.088}}}, "structure": {"cell": {"a": 5.102, "c": 15.577}, "sites": [["Mn", "3a", 0, 0, 0], ["Ti", "3a", 0, 0, 0.2087], ["Ti", "3a", 0, 0, 0.5208], ["Ge", "3a", 0, 0, 0.7392], ["O", "9b", 0.0104, 0.3666, 0.7883], ["O", "9b", 0.0209, 0.6817, 0.2606]], "relaxed_in": "r²SCAN+U (U = 1.7 eV on Mn and 1.4 eV on Ti)", "starting_structure": "a calculated one, made by putting other elements into a structure from the Materials Project or the Crystallography Open Database and relaxing it with the learned potential PET-OMat"}, "ground_state": {"method": "r²SCAN+U", "program": "dft", "energy_above_hull_meV_per_atom": 142, "magnetic_order": "antiferromagnetic"}, "notes_on_the_results": {"notes": ["For the interpolation, each force constant, apart from the dipoles' part, which is summed by Ewald's method, is shared among its pair's periodic images, with weights that fall as the seventh power of their distance, and the shares are then adjusted to meet Born and Huang's conditions of rotational invariance and zero stress. That leaves the modes at the superlattice's own wavevectors as they were calculated.", "The zone's boundary is listed only where a wave doubles the cell. The softest mode there has 37% of its kinetic energy on O, 33% on Ti and 21% on Mn, and moves the atoms mostly perpendicular to c. O moves furthest.", "The forces are those of its calculated antiferromagnetic order at 0 K.", "The dispersion's lines are in the reciprocal axes of the conventional cell, and run from Γ up to the wave that doubles the primitive cell. A point with * is interpolated, which is least sure for the lowest branches, and can make a real mode imaginary, or an imaginary one real. At ζ = 0 the longitudinal modes have their shift for that direction. The moments make some equivalent directions unlike. Each line is only one of those, and its indices don't say which."]}, "run_times": {"this_property": ["r²SCAN+U single point, 280 runs (spin-polarised): from 11 s (20 atoms, 108 k-points) to 92 s (40 atoms, 54 k-points) on 16 vCPUs, summing to 2.3 h.", "PBEsol+U single point (20 atoms, 48 k-points, spin-polarised): 20 s on 4 vCPUs (AMD EPYC).", "PBEsol+U single point (20 atoms, 192 k-points, spin-polarised): 28 s on 16 vCPUs (AMD EPYC).", "PBEsol+U relaxation (20 atoms, 48 k-points, spin-polarised, 8 steps): 23 s on 16 vCPUs (AMD EPYC).", "PBEsol+U single point with band energies, 3 runs (20 atoms, 192 k-points, spin-polarised): from 23 s (bands at 15 k-points) to 45 s (bands at 144 k-points) on 16 vCPUs (AMD EPYC), summing to 1.8 min.", "PBEsol+U DFPT permittivity and Born charges with their ground state (20 atoms, 80 k-points, further k-points of its own for the field's response, spin-polarised): 56 s on 16 vCPUs (AMD EPYC).", "phonopy, phonon spectrum and thermal properties from given force constants (10 atoms): 6 s on 4 vCPUs (AMD EPYC).", "phonopy, phonon spectrum and thermal properties from given force constants (10 atoms): 45 s on 1 vCPU (Intel Xeon).", "phonopy, phonon density of states from given force constants (10 atoms): 19 s on 1 vCPU (Intel Xeon).", "phonopy, phonon dispersion from given force constants (10 atoms): 1 s on 1 vCPU (Intel Xeon).", "Together these used 38 vCPU-hours."]}}